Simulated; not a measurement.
{"formula": "BaSi2O5", "space_group": "Pnma", "property": "core-level shift in X-ray photoemission", "of": {"line": "O 1s", "reference": "IrO₂, in space group 136"}, "method": {"name": "r²SCAN without spin–orbit coupling, with a core electron taken out of one atom in a supercell of 64 atoms, and the valence electrons relaxed (ΔSCF). Our own script subtracts the reference crystal's result", "program": "VASP 6.6.1, with our DFT code and pydefect 0.10.1 for a charged supercell's images", "known_error": "In our tests on 16 lines of oxides with a gap, 11 shifts were 0.4 to 1.5 eV above the measured ones, by 1.1 on average, and the others, which were Ti's and those of the narrow-gap Bi₂O₂Se, were up to 0.8 below them."}, "notes": ["The hole leaves the supercell charged. The screening part includes a correction of +0.73 eV for its periodic images, with the electrons' permittivity of 2.6 to 2.7 that our DFT code gives in r²SCAN.", "Counted from the valence band's top, as the known error's measurements of such crystals are too, a shift tells as much of that top as of the atom's charge. Counted from the Fermi level, as most spectra are, the line would lie higher by up to that top's real distance from the conduction band. The top is r²SCAN's, whose error differs between kinds of state, so a small shift between two crystals with unlike tops may be the functional's.", "The sites of O are numbered as the structure lists them, and a value without a site is the mean over its atoms.", "A positive shift is a higher binding energy than the reference's. The initial-state part is from the level's depth in the ground state, and the screening part is positive where the hole is screened less well than in the reference. Satellites, vibrations and surfaces are left out.", "The level's depth is from the crystal's own cell, and the screening part from two runs of the supercell with the same settings, with the hole and without. There the hole's atom is a species of its own, and the others may have softer PAW files.", "The reference was calculated at its measured structure.", "The remaining notes are on the crystal's structure and ground state.", "The gap in r²SCAN is typically 20 to 30% too narrow, by our tests."], "structure": {"cell": {"a": 13.557, "b": 7.7, "c": 4.633}, "sites": [["Ba", "4c", 0.0437, 0.25, 0.2152], ["Si", "8d", 0.1834, 0.5481, 0.6378], ["O", "4c", 0.3384, 0.25, 0.0448], ["O", "8d", 0.0865, 0.0375, 0.7619], ["O", "8d", 0.219, 0.0541, 0.3459]], "relaxed_in": "r²SCAN", "starting_structure": "a measured one from the Crystallography Open Database"}, "values": {"binding_energy_from_the_valence_band_top_eV": 529.21, "binding_energy_shift_eV": -0.79, "initial_state_part_eV": -3.72, "screening_part_eV": 2.93, "binding_energy_from_the_valence_band_top_by_site_eV": {"O1": 530.0, "O2": 528.02, "O3": 529.99}, "binding_energy_shift_by_site_eV": {"O1": 0.0, "O2": -1.98, "O3": -0.01}, "initial_state_part_by_site_eV": {"O1": -3.1, "O2": -4.62, "O3": -3.13}, "screening_part_by_site_eV": {"O1": 3.11, "O2": 2.65, "O3": 3.13}, "counted_from": "the valence band's top", "reference_counted_from": "the Fermi level"}, "ground_state": {"method": "r²SCAN", "program": "our DFT code", "energy_above_hull_meV_per_atom": 0, "magnetic_order": "none"}, "run_times": {"this_property": ["Our DFT code, r²SCAN DFPT permittivity and Born charges with their ground state (32 atoms, 24 k-points): 30 s on one H100 GPU.", "pydefect, image-charge correction: 2 s on 4 vCPUs (AMD EPYC).", "Its runs, timed or not, include those on its reference."]}}